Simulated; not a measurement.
{"formula": "C3H3CsN2O3S", "space_group": "P2_1/c", "property": "electric field gradients and quadrupole couplings", "method": {"name": "r²SCAN+rVV10", "program": "dft", "known_error": "In our tests on 74 crystals, 83 quadrupole couplings of various elements lay typically 10% from the measured ones, and within 25% four times in five, though small ones can be far off."}, "notes": ["The gradients are for atoms at rest. Vzz is the tensor's principal value of largest size. A coupling is the size of eQVzz/h, for the isotope's tabulated quadrupole moment Q (Stone, IAEA, INDC(NDS)-0833, 2021). A site's number counts its element's sites in the structure's order.", "Our tests had no ²H, and no ¹⁴N in a molecule. Where water or a CH₃, NH₃ or NH₄ group turns, a measured coupling is an average, and can be far smaller.", "The remaining notes are on the crystal's structure and ground state.", "The gap in r²SCAN+rVV10 is typically 20 to 30% too narrow, by our tests."], "caution": "Some of these results are doubtful; see the notes after them.", "structure": {"cell": {"a": 8.794, "b": 7.986, "c": 9.612, "beta": 91.48}, "sites": [["Cs", "4e", 0.0913, 0.1723, 0.1931], ["C", "4e", 0.4035, 0.7412, 0.5744], ["C", "4e", 0.445, 0.6133, 0.665], ["C", "4e", 0.4602, 0.2118, 0.4887], ["O", "4e", 0.1158, 0.6832, 0.5718], ["O", "4e", 0.2024, 0.5453, 0.1549], ["O", "4e", 0.2121, 0.6111, 0.9081], ["N", "4e", 0.3438, 0.1963, 0.9412], ["N", "4e", 0.4052, 0.0903, 0.849], ["H", "4e", 0.3354, 0.0122, 0.7918], ["H", "4e", 0.3798, 0.5446, 0.7393], ["H", "4e", 0.4417, 0.1165, 0.5657], ["S", "4e", 0.22, 0.6774, 0.0492]], "relaxed_in": "r²SCAN+rVV10", "starting_structure": "a measured one from the Crystallography Open Database"}, "values": {"sites": {"Cs": {"Vzz_1e21_V_per_m2": -3.68, "asymmetry": 0.93, "isotope": "133Cs", "quadrupole_coupling_size_MHz": 0.306, "highest_NQR_line_MHz": 0.059}, "C1": {"Vzz_1e21_V_per_m2": -0.84, "asymmetry": 0.57}, "C2": {"Vzz_1e21_V_per_m2": -2.35, "asymmetry": 0.32}, "C3": {"Vzz_1e21_V_per_m2": -1.76, "asymmetry": 0.95}, "O1": {"Vzz_1e21_V_per_m2": 12.2, "asymmetry": 0.15, "isotope": "17O", "quadrupole_coupling_size_MHz": 7.58, "highest_NQR_line_MHz": 2.26}, "O2": {"Vzz_1e21_V_per_m2": 12.5, "asymmetry": 0.18, "isotope": "17O", "quadrupole_coupling_size_MHz": 7.77, "highest_NQR_line_MHz": 2.32}, "O3": {"Vzz_1e21_V_per_m2": 12.1, "asymmetry": 0.15, "isotope": "17O", "quadrupole_coupling_size_MHz": 7.49, "highest_NQR_line_MHz": 2.24}, "N1": {"Vzz_1e21_V_per_m2": -8.61, "asymmetry": 0.8, "Vzz_axis": "at 35° to its shortest bond (to C)", "isotope": "14N", "quadrupole_coupling_size_MHz": 4.26, "highest_NQR_line_MHz": 4.04}, "N2": {"Vzz_1e21_V_per_m2": 5.26, "asymmetry": 0.94, "Vzz_axis": "at 74° to the line to its nearest atom, an H", "isotope": "14N", "quadrupole_coupling_size_MHz": 2.6, "highest_NQR_line_MHz": 2.56}, "H1": {"Vzz_1e21_V_per_m2": 2.86, "asymmetry": 0.2, "isotope": "2H", "quadrupole_coupling_size_MHz": 0.198, "highest_NQR_line_MHz": 0.158}, "H2": {"Vzz_1e21_V_per_m2": 2.89, "asymmetry": 0.08, "isotope": "2H", "quadrupole_coupling_size_MHz": 0.2, "highest_NQR_line_MHz": 0.154}, "H3": {"Vzz_1e21_V_per_m2": 2.98, "asymmetry": 0.06, "isotope": "2H", "quadrupole_coupling_size_MHz": 0.206, "highest_NQR_line_MHz": 0.158}, "S": {"Vzz_1e21_V_per_m2": -0.99, "asymmetry": 0.58, "isotope": "33S", "quadrupole_coupling_size_MHz": 1.66, "highest_NQR_line_MHz": 0.876}}}, "ground_state": {"method": "r²SCAN+rVV10", "program": "dft", "energy_above_hull_meV_per_atom": 215, "magnetic_order": "none"}, "notes_on_the_results": {"notes": ["By Löwdin's projections, N1's p orbital along the axis of Vzz holds 1.50 electrons, and the two across it 1.12 each on average; N2's p orbital along the axis of Vzz holds 1.09 electrons, and the two across it 1.39 each on average. These counts move charge from anions to cations, so they compare only between sites with like neighbours, and to about 0.03 electron. In our tests such counts followed large changes of a gradient, but not always those of about 10%.", "Where the asymmetry is near 1, Vzz's sign and axis say little."]}, "run_times": {"this_property": ["r²SCAN+rVV10 single point with electric field gradients (52 atoms, 75 k-points): 27 s on 16 vCPUs (AMD EPYC).", "r²SCAN+rVV10 single point (52 atoms, 75 k-points): 35 s on 16 vCPUs (AMD EPYC).", "Together these used 17 vCPU-minutes."]}}